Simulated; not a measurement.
{"material": "A free film of anatase (I4₁/amd) TiO2 with (112) faces, 6 layers of cations thick, at its crystal's own lattice, with 1 × (O replaced by 2 Cl) on each face of the cell", "series": ["A free film of anatase (I4₁/amd) TiO2 with (112) faces, 6 layers of cations thick, at its crystal's own lattice, with both faces ended alike. What changes is the ending."], "method": "Plane-wave PAW DFT in VASP 6.6.1, with static nuclei and a 600 eV cutoff, on a neutral periodic film of Ti12O22Cl4 with 14 Å of vacuum and a dipole correction. It was cut from the crystal's r²SCAN+rVV10 structure (indexed on a cell of 3.775, 3.775 and 9.530 Å at 90.0°, 90.0° and 90.0°), with a face of 5.338 × 5.462 Å at 90.0°. Energies are on a 2×2 k-mesh that is shifted off Γ. Levels are on a 2×2 one with Γ, which can miss a band's edge, and so are HSE06's energies, as differences from r²SCAN+rVV10's. One-shot HSE06 is HSE06's energy and levels on r²SCAN+rVV10's orbitals, without self-consistency. There is no vibrational energy, substrate or electrode. The learned potential PET-MAD, with an electrostatic term of ours, relaxed 644 arrangements of a face on 2 cuts of the crystal, with the inside held, and then 44 whole films. With its steps, r²SCAN+rVV10 relaxed 4 structures, and this is the lowest that keeps the phase. The others ended +0.23, +0.32 and +0.35 eV from it. No larger cell was searched, and no other phase unless the film fell into it. Every atom was free, with no symmetry. The other functionals' values are single points on that structure and on its crystal's. By our own marks, a film keeps its phase if at most a twentieth of its middle layers' bonds break, as few are new, and as vectors they lie within 0.35 Å of the crystal's on average. A bond that moves by over 1.2 Å counts as broken.", "known_errors": ["We have no measured energy for this sort of ending.", "The crystals' ionisation energies in HSE06, one-shot or self-consistent, against 9 from photoemission on oxides and GaN: 7% off on average (our mark is 10%), and 3 are too large in size; the changes between them are 71% off (mark 50%), and 24 of 27 go the right way. This missed our marks.", "A search with twice the effort, from another seed, found a lower form, by over 0.02 J/m², in 3 of 34 films with an ending or moved ions that keep their phase. The largest gain was 0.09 J/m², or 8% of their mean surface energy.", "The records give the forms so found, but a film with no such start may have missed as much.", "In PBEsol, Quantum ESPRESSO's energies for each area differ from VASP's by 1.1% on average, in 82 of our bare films.", "On average over the 83 of our bare TiO2 films that had both, one-shot HSE06 differs from self-consistent HSE06 by 1.2% in the energy for each area, -0.04 eV (-0.4%) in the ionisation energy and +0.40 eV (+10.1%) in the gap.", "All these functionals put the anatase, brookite and α-PbO₂-type crystals under rutile, but calorimetry has the first two 27 and 7 meV per cation over it (Ranade et al., 2002), so comparisons of TiO2's phases are biased against rutile."], "doubts": ["Some of these results are doubtful; see the notes after them."], "thickness_at_the_crystal's_density_nm": 1.4, "r²SCAN+rVV10_phase": "Of the 42 bonds that its middle has as cut, it has broken 0, and it has made 0 new. As vectors they lie 0.10 Å from the crystal's. The coordination there is 5.9. So it keeps its phase.", "energies": {"about": "The film's energy over that of its crystal and the gases, for the area of its two faces, so it's their mean. The cell takes up 4 HCl and gives off 2 H2O, as free molecules at 0 K.", "surface_energy_J_per_m2": {"r²SCAN+rVV10": 0.561, "r²SCAN": 0.487, "PBEsol": 0.391, "LDA": 0.453, "one-shot HSE06": 0.468, "HSE06": 0.475, "spread_as_percent_of_the_main_value": 30}, "the_compound's_usual_phase": "rutile (P4₂/mnm)", "the_film's_energy_over_that_phase's_crystal_and_the_gases_meV_per_cation": {"r²SCAN+rVV10": 165.7, "r²SCAN": 105.2, "PBEsol": 55.1, "LDA": 101.7, "one-shot HSE06": 51.3, "HSE06": 52.3}, "its_own_crystal's_part_of_that_meV_per_cation": {"r²SCAN+rVV10": -4.3, "r²SCAN": -42.5, "PBEsol": -63.4, "LDA": -35.8, "one-shot HSE06": -90.5, "HSE06": -91.7}, "coverage": "3.43 × (O replaced by 2 Cl) per nm²", "energy_of_the_change_from_the_bare_film_eV": {"for": "each (O replaced by 2 Cl)", "r²SCAN+rVV10": -1.128, "r²SCAN": -0.914, "PBEsol": -0.886, "LDA": -1.156, "one-shot HSE06": -0.711, "HSE06": -0.723, "methods_agree_on_the_sign": "yes"}}, "r²SCAN+rVV10_stress": {"about": "The film's stress beyond its crystal's, as the mean of its two faces. It's positive where a face would shrink, and x is along the cell's first axis.", "surface_stress_N_per_m": {"xx": 0.4, "yy": -0.06, "xy": -0.32}}, "levels_eV": {"the_top's_vacuum_over_the_bottom's": {"r²SCAN+rVV10": 0.0, "r²SCAN": 0.0, "PBEsol": 0.0, "LDA": 0.0, "HSE06": 0.0}, "about_the_edges": "Against the vacuum beside each face. The film's own edges are its last filled and first empty levels, wherever in the film they lie. The crystal's edges are those of the bulk, placed by the mean potential at the middle layers' cations, so they leave out surface states and confinement.", "the_film's_own_edges": {"r²SCAN+rVV10": {"top": {"ionisation_energy": 8.38, "electron_affinity": 5.66}, "bottom": {"ionisation_energy": 8.38, "electron_affinity": 5.66}, "gap": 2.72}, "one-shot HSE06": {"top": {"ionisation_energy": 8.98, "electron_affinity": 4.82}, "bottom": {"ionisation_energy": 8.98, "electron_affinity": 4.82}, "gap": 4.16}, "HSE06": {"top": {"ionisation_energy": 9.05, "electron_affinity": 5.28}, "bottom": {"ionisation_energy": 9.05, "electron_affinity": 5.28}, "gap": 3.76}}, "the_crystal's_edges": {"r²SCAN+rVV10": {"top": {"ionisation_energy": 8.51, "electron_affinity": 5.97}, "bottom": {"ionisation_energy": 8.51, "electron_affinity": 5.97}, "gap": 2.54}, "one-shot HSE06": {"top": {"ionisation_energy": 9.22, "electron_affinity": 5.16}, "bottom": {"ionisation_energy": 9.22, "electron_affinity": 5.16}, "gap": 4.06}, "HSE06": {"top": {"ionisation_energy": 9.3, "electron_affinity": 5.63}, "bottom": {"ionisation_energy": 9.3, "electron_affinity": 5.63}, "gap": 3.68}}, "change_in_the_crystal's_ionisation_energy_from_the_bare_film_as_the_faces'_mean": {"r²SCAN+rVV10": 0.34, "one-shot HSE06": 0.35, "HSE06": 0.35, "methods_agree_on_the_sign": "yes"}}, "r²SCAN+rVV10_structure": {"about": "Coordinations are Hoppe's effective ones, with their weighted bond lengths. An anion's charge is Bader's, with its hydrogens'. A face's anions are those down to 1.2 Å under its outer layer of cations.", "space_group_within_0.05_A": "P-1", "its_cut_leaves_two_like_faces": true, "the_crystal": {"coordination": 6.0, "bond_A": 1.945, "bader_charge_e": 2.36, "anions": ["4 O on 3 cations at 1.95 Å, -1.18 e"]}, "layers_of_cations_from_the_top": {"coordination": [5.1, 5.8, 5.9, 5.9, 5.8, 5.1], "bond_A": [1.998, 1.947, 1.945, 1.945, 1.946, 1.998], "bader_charge_e": [2.25, 2.34, 2.35, 2.35, 2.34, 2.25]}, "each_face's_anions_and_any_foreign_ones_inside": {"top": ["1 Cl on 1 cation at 2.18 Å, -0.50 e", "1 Cl on 2 cations at 2.47 Å, -0.59 e", "1 O on 2 cations at 1.81 Å, -1.04 e", "2 O on 3 cations at 1.95 Å, -1.16 e"], "bottom": ["1 Cl on 1 cation at 2.18 Å, -0.50 e", "1 Cl on 2 cations at 2.47 Å, -0.59 e", "1 O on 2 cations at 1.81 Å, -1.04 e", "2 O on 3 cations at 1.95 Å, -1.16 e"]}, "cell_A": [[5.338, 0.0, 0.0], [0.0, 5.462, 0.0], [0.0, 0.0, 31.3]], "fractional_positions": {"Cl": "0.1507 0.1078 0.7770; 0.3743 0.5731 0.7021; 0.3747 0.1050 0.2979; 0.5982 0.5698 0.2230", "Ti": "0.1929 0.1802 0.7090; 0.7431 0.1173 0.6513; 0.0137 0.6251 0.6484; 0.2433 0.3468 0.5748; 0.5077 0.8557 0.5743; 0.7457 0.5859 0.5009; 0.0034 0.0919 0.4991; 0.2414 0.8221 0.4257; 0.5058 0.3310 0.4252; 0.7354 0.0529 0.3516; 0.0060 0.5606 0.3487; 0.5562 0.4978 0.2910", "O": "0.4954 0.0785 0.6902; 0.9066 0.3749 0.6873; 0.0125 0.9357 0.6790; 0.7488 0.7896 0.6213; 0.9785 0.3121 0.6126; 0.2623 0.6654 0.6073; 0.4974 0.1670 0.6058; 0.5025 0.5380 0.5441; 0.2532 0.0313 0.5435; 0.7621 0.9022 0.5330; 0.0144 0.4116 0.5281; 0.7347 0.2662 0.4719; 0.9869 0.7757 0.4670; 0.4958 0.6465 0.4565; 0.2466 0.1399 0.4559; 0.2517 0.5109 0.3942; 0.4869 0.0124 0.3927; 0.7706 0.3659 0.3874; 0.0004 0.8883 0.3787; 0.7366 0.7423 0.3210; 0.8425 0.3031 0.3127; 0.2536 0.5996 0.3098"}}, "notes_on_the_results": {"doubts": ["It was cut through a plane of cations, which left at least one face grooved or stepped, with its outer plane only partly filled. Its layers here are equal groups of cations in order of their heights as cut, and one may span two planes. Its faces have since rearranged, and a cation has moved by 2.0 Å.", "It lies on another cut of the crystal than the one that breaks the fewest bonds, on which it ended higher or left its phase. Like films may lie on either cut, and a difference between them can be mainly due to that.", "The bare film that its change counts from lies on another cut of the crystal, so that change includes rearranging the film from one cut to the other."]}, "run_times": ["a crystal's r²SCAN+rVV10 relaxation in VASP, with steps from PET-MAD, 2 runs (6 atoms): 218 to 370 s each on 8 vCPUs (AMD EPYC, Intel Xeon).", "a search of the faces with the learned potential PET-MAD, 6 runs (36 to 38 atoms): 121 to 459 s each on 16 vCPUs (AMD EPYC, Intel Xeon).", "a film's r²SCAN+rVV10 relaxation in VASP, with steps from PET-MAD, 5 runs (36 to 38 atoms): 782 to 1,734 s each on 16 vCPUs (AMD EPYC, Intel Xeon).", "relaxations with the learned potential PET-MAD, 2 runs (38 atoms): 20 to 21 s each on 8 vCPUs (AMD EPYC, Intel Xeon).", "a film's single points in VASP, in r²SCAN+rVV10, r²SCAN, PBEsol and the LDA, with Bader's charges by critic2, 2 runs (36 to 38 atoms): 782 to 1,109 s each on 16 vCPUs (AMD EPYC, Intel Xeon).", "a film's one-shot HSE06 single point in VASP, after one in r²SCAN+rVV10, 2 runs (36 to 38 atoms): 437 to 626 s each on 16 vCPUs (AMD EPYC).", "a film's HSE06 single point in VASP, after one in r²SCAN+rVV10, 2 runs (36 to 38 atoms): 3,594 to 4,055 s each on 32 vCPUs (AMD EPYC).", "a crystal's single points in VASP, in r²SCAN+rVV10, r²SCAN, PBEsol and the LDA, with Bader's charges by critic2, 3 runs (6 atoms): 137 to 302 s each on 8 vCPUs (AMD EPYC).", "a crystal's one-shot HSE06 single point in VASP, after one in r²SCAN+rVV10, 3 runs (6 atoms): 66 to 351 s each on 8 vCPUs (AMD EPYC, Intel Xeon).", "a crystal's HSE06 single point in VASP, after one in r²SCAN+rVV10, 2 runs (6 atoms): 801 to 1,172 s each on 16 vCPUs (AMD EPYC).", "a crystal's HSE06 single point in VASP, after one in r²SCAN+rVV10 (6 atoms): 2,179 s on 32 vCPUs (AMD EPYC).", "a molecule's r²SCAN+rVV10 relaxation in VASP, and its single points in the other functionals, 2 runs (2 to 3 atoms): 239 to 457 s each on 16 vCPUs (AMD EPYC)."]}